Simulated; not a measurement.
{"formula": "Cu3TaTe4", "space_group": "P-43m", "property": "point defect", "of": {"defect": "Mg on Cu's site"}, "method": {"name": "HSE06 supercell at one k-point, with the atoms held where r²SCAN+rVV10 left them after a search in PBEsol, and corrected for its size", "program": "VASP 6.6.1, with our DFT code for the band gap and the permittivities, and pydefect 0.10.1 for the correction", "known_error": "Twenty donors' levels were 0.13 eV from measured ones on average, but the eight deeper than 0.1 eV were 0.3 off and the worst 1.2."}, "notes": ["Charges from +1 to −1 were calculated, in a supercell of 48 atoms whose images lie 10.2 Å apart. There, at one mean-value k-point, away from Γ, VASP relaxed ten defect structures with PBEsol, and then, with r²SCAN+rVV10, the best at each charge that the defect held. A relaxation stops, often at its first step in the second functional, once it is predicted to gain under 4 meV more in the first or 8 meV in the second, and that gain is counted. One that runs out of steps may have up to 50 meV left. The size correction (after Kumagai and Oba) uses a static permittivity of 9.2.", "Only the nearest neighbours are listed, so longer bonds may be left out.", "The remaining notes are on the crystal's structure and ground state.", "r²SCAN+rVV10 puts Cu's and Ag's filled d levels too high, so such a compound's gap is typically 0.6 to 1.1 eV too narrow, and can close."], "caution": "Some of these results are doubtful; see the notes after them.", "structure": {"cell": {"a": 5.903}, "sites": [["Cu", "3c", 0, 0.5, 0.5], ["Ta", "1b", 0.5, 0.5, 0.5], ["Te", "4e", 0.2409, 0.2409, 0.2409]], "relaxed_in": "r²SCAN+rVV10", "starting_structure": "a calculated one from the Materials Project"}, "values": {"host_band_gap_eV": 1.72, "stable_charges": [1, 0], "transition_levels": [{"charges": "+1/0", "above_valence_band_eV": 1.25, "below_conduction_band_eV": 0.47}]}, "ground_state": {"method": "r²SCAN+rVV10", "program": "our DFT code", "energy_above_hull_meV_per_atom": 0, "magnetic_order": "none"}, "notes_on_the_results": {"notes": ["VASP then ran HSE06 on three of the defect's structures and on the perfect cell, with the atoms held. Those are the states that were stable in r²SCAN or might become so, and the hybrid hasn't tested any other charge. The valence-band top is the perfect cell's highest level, moved by r²SCAN's step from its k-point to the true top, and the gap of 1.7 eV is HSE06's by our DFT code. These values leave out spin–orbit coupling, which narrows the ground state's gap by 0.09 eV.", "As the Fermi level rises through the gap, the defect's charge goes from +1 to 0. (+1/0) lies 1.25 eV above the valence-band top and 0.47 eV below the conduction-band bottom. No negative state was found to be stable in the gap (though −1 misses by under 0.01 eV).", "Counting from the valence-band top, the study from r²SCAN+rVV10's energies, in the same gap, has (+1/0) at 1.21 eV.", "At a charge of +1, it has 4 Te at 2.74 Å and 2 Ta at 3.12 Å, where Cu had 4 Te at 2.59 Å and 2 Ta at 2.95 Å. At a charge of 0, with one unpaired electron and 79% of the atoms' spin on two Ta, it has 4 Te at 2.75 Å and 2 Ta at 3.10 Å, where Cu had 4 Te at 2.59 Å and 2 Ta at 2.95 Å.", "At a charge of −1 the extra electrons spread widely from each of the search's usual starting structures that settled in PBEsol, whose conduction band lies too low. So four distorted starting structures were relaxed again at a k-point where that band lies 0.23 eV higher. None gave a settled structure with those electrons localised in the gap. A DX centre isn't ruled out."]}, "run_times": {"this_property": ["Our DFT code, r²SCAN single point, 2 runs (8 atoms): 6 s (54 k-points) and 14 s (256 k-points) on 4 vCPUs.", "Our DFT code, r²SCAN single point with band energies, 3 runs (8 atoms): from 7 s (5×5×5 k-mesh, bands at 4 k-points) to 19 s (54 k-points, bands at 29 k-points) on 4 vCPUs, summing to 38 s.", "Our DFT code, HSE06 single point with band energies (8 atoms, 5×5×5 k-mesh, bands at 6 k-points): 1.9 min on 16 vCPUs (Intel Xeon).", "Our DFT code, r²SCAN DFPT Γ-point phonons, permittivity and Born charges with their ground state (8 atoms, 5×5×5 k-mesh, further k-points of its own for the field's response): 22 s on 16 vCPUs (AMD EPYC).", "pydefect, finite-size charge corrections, 12 runs: 2 to 3 s each on 4 vCPUs, summing to 26 s.", "Its runs, timed or not, include those on the perfect crystal, and the semilocal search for the defect's structures."]}}